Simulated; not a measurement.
{"formula": "MnCo6In5", "space_group": "Cmmm", "property": "electric field gradients and quadrupole couplings", "method": {"name": "r²SCAN", "program": "dft", "known_error": "In our tests on 74 crystals, none a known magnet or with a U, 83 quadrupole couplings lay typically 10% from the measured ones, but small ones can be far off, and in four salts with nearly degenerate d orbitals Fe's Mössbauer splittings were mostly 1.6 to 3 times too large."}, "notes": ["The gradients are for atoms at rest. Vzz is the tensor's principal value of largest size. A coupling is the size of eQVzz/h, for the isotope's tabulated quadrupole moment Q (Stone, IAEA, INDC(NDS)-0833, 2021). A site's number counts its element's sites in the structure's order.", "Spin–orbit coupling is left out, which can move the gradients at and beside In. In our tests it moved some heavy elements' by next to nothing, and Bi's in Bi₂Se₃ by over half.", "The gradients are those of the magnetic state, whose order, uneven filling of the orbitals or slight distortion can give a site a gradient or an asymmetry that the structure's symmetry forbids. Where it makes a site's atoms differ, the largest is given. An NQR line leaves out the hyperfine field of that order, which would split it.", "The remaining notes are on the crystal's structure and ground state.", "r²SCAN puts the magnetic metals Cr, Fe and Co too low in energy beside many of their compounds, so one that has been made can seem unstable, most of all where that element is among its competing phases.", "r²SCAN can give a metal moments that are too large, or that the real one lacks, and can choose the wrong order."], "caution": "Some of these results are doubtful; see the notes after them.", "structure": {"cell": {"a": 4.405, "b": 13.22, "c": 6.101}, "sites": [["Mn", "2a", 0, 0, 0], ["Co", "4l", 0, 0.5, 0.2499], ["Co", "8n", 0, 0.1658, 0.2439], ["In", "2d", 0, 0, 0.5], ["In", "4i", 0, 0.34, 0], ["In", "4j", 0, 0.3334, 0.5]], "relaxed_in": "r²SCAN", "starting_structure": "a guess, made by putting other elements into a known structure and scaling its cell"}, "values": {"sites": {"Mn": {"Vzz_1e21_V_per_m2": 0.14, "asymmetry": 0.64, "isotope": "55Mn", "quadrupole_coupling_size_MHz": 1.14, "highest_NQR_line_MHz": 0.32}, "Co1": {"Vzz_1e21_V_per_m2": -1.54, "asymmetry": 0.43, "isotope": "59Co", "quadrupole_coupling_size_MHz": 15.7, "highest_NQR_line_MHz": 3.29}, "Co2": {"Vzz_1e21_V_per_m2": -0.81, "asymmetry": 0.09, "isotope": "59Co", "quadrupole_coupling_size_MHz": 8.26, "highest_NQR_line_MHz": 1.77}, "In1": {"Vzz_1e21_V_per_m2": -4.51, "asymmetry": 0.67, "Vzz_axis": "along c", "isotope": "115In", "quadrupole_coupling_size_MHz": 84.1, "highest_NQR_line_MHz": 13.5}, "In2": {"Vzz_1e21_V_per_m2": 2.84, "asymmetry": 0.83, "Vzz_axis": "along c", "isotope": "115In", "quadrupole_coupling_size_MHz": 53.0, "highest_NQR_line_MHz": 8.32}, "In3": {"Vzz_1e21_V_per_m2": -0.86, "asymmetry": 0.47, "Vzz_axis": "along b", "isotope": "115In", "quadrupole_coupling_size_MHz": 16.0, "highest_NQR_line_MHz": 2.62}}}, "ground_state": {"method": "r²SCAN", "program": "dft", "energy_above_hull_meV_per_atom": 179, "magnetic_order": "antiferromagnetic", "kind_of_order_is_decided_in_this_method": false}, "notes_on_the_results": {"notes": ["By Löwdin's projections, In1's p orbital along the axis of Vzz holds 0.99 electrons, and the two across it 0.81 each on average; In2's p orbital along the axis of Vzz holds 0.79 electrons, and the two across it 0.89 each on average; In3's p orbital along the axis of Vzz holds 0.84 electrons, and the two across it 0.82 each on average. These counts move charge from anions to cations, so they compare only between sites with like neighbours, and to about 0.03 electron. In our tests an imbalance of under 0.2 electron followed the gradient poorly.", "At Mn, Co1 and Co2, a coarser mesh of k-points may change the gradient by up to a quarter, or by 0.04 × 10²¹ V/m² where it is small.", "Where the asymmetry is near 1, Vzz's sign and axis say little.", "The remaining notes are on the crystal's structure and ground state.", "The magnetic order is undecided, since the lowest states are too close to rank with confidence."]}, "run_times": {"this_property": ["r²SCAN single point with electric field gradients, 2 runs (24 atoms, spin-polarised): 43 s (288 k-points) and 1.8 min (576 k-points) on 16 vCPUs.", "r²SCAN single point (24 atoms, 288 k-points, spin-polarised): 2.8 min on 16 vCPUs (Intel Xeon).", "Together these used 85 vCPU-minutes."]}}